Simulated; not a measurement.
{"formula": "Ca6Cu2Zn", "space_group": "Immm", "property": "relaxed structure and formation energy", "method": {"name": "r²SCAN", "program": "dft", "known_error": "On alloys and other crystals with few anions or none in our tests, it missed measured formation enthalpies by 0.05 eV per atom and volumes by 1.5% on average. Its competing phases and elements may have used any of our builds. Put on one zero, their energies agreed within 0.13 meV per atom in nine of ten, but about one magnetic run in fifty ended in another state."}, "notes": ["A learned potential took the relaxation's first steps, and DFT finished it. No distortion of lower symmetry was looked for, except any that an order of spins or orbitals brings, so the crystal may be unstable against one.", "The hull is built from a list of measured and predicted phases of these elements, in the same method. Most of those were relaxed by a learned potential and then loosely by DFT, which in a few left the potential's cell as it was.", "In our tests the cohesive energies of 22 transition metals missed by 0.4 eV per atom on average, and a compound carries its elements' errors in proportion.", "The states at the Fermi level are averaged over about 0.1 eV.", "A label such as Ca1 counts that element's sites, in the structure's order.", "The formation energy is relative to fcc Ca, fcc Cu and hcp Zn.", "Our list of phases has no other structure of this formula, so none was compared."], "caution": "Some of these results are doubtful; see the notes after them.", "values": {"formation_energy_eV_per_atom": -0.072, "energy_above_hull_meV_per_atom": 41, "cohesive_energy_eV_per_atom": 2.49, "band_gap_eV": 0.0, "states_at_fermi_level_per_eV_per_atom": 0.87, "unenhanced_sommerfeld_coefficient_mJ_per_K2_per_mol_of_atoms": 2.05, "density_g_per_cm3": 2.72, "volume_Å3_per_atom": 29.42, "magnetic_order": "ferromagnetic", "kind_of_order_is_decided_in_this_method": true, "net_moment_μB_per_formula_unit": 0.51, "dimensions_of_bonding": 3, "is_polar": false, "nearest_neighbours_Å": {"Cu–Cu": 2.43, "Ca–Cu": 2.98, "Ca–Zn": 3.2}, "neighbours": {"Ca1": "2 Cu at 3.09 and 3.49 Å, 2 Zn at 3.20 and 3.47 Å and 9 Ca at 3.67 to 3.94 Å", "Ca2": "3 Cu (2 at 2.98 and 1 at 3.00 Å), 1 Zn at 3.48 Å and 10 Ca at 3.67 to 3.96 Å", "Ca3": "3 Cu (2 at 3.05 and 1 at 3.38 Å), 2 Zn at 3.31 and 3.86 Å and 9 Ca at 3.66 to 3.96 Å", "Cu1": "1 Cu at 2.57 Å and 8 Ca (4 at 2.98, 2 at 3.09 and 2 at 3.38 Å)", "Cu2": "1 Cu at 2.43 Å and 8 Ca (2 at 3.00, 4 at 3.05 and 2 at 3.49 Å)", "Zn1": "12 Ca (4 at 3.47, 4 at 3.48 and 4 at 3.86 Å) [icosahedron]", "Zn2": "8 Ca (4 at 3.20 and 4 at 3.31 Å)"}, "shortest_distances_of_other_pairs_Å": {"Cu–Zn": 3.77}, "lowest_mixture_of_other_formulas": [{"formula": "Ca2Cu", "space_group": "Pnma", "share_of_atoms": 0.667, "formation_energy_eV_per_atom": -0.084, "structure_is_from": "the Materials Project"}, {"formula": "Ca2Zn", "space_group": "I4/mmm", "share_of_atoms": 0.333, "formation_energy_eV_per_atom": -0.171, "structure_is_by_analogy": true}], "energy_above_that_mixture_meV_per_atom": 41}, "structure": {"cell": {"a": 9.755, "b": 10.111, "c": 10.737}, "sites": [["Ca", "8l", 0, 0.305, 0.2342], ["Ca", "8m", 0.1991, 0, 0.1736], ["Ca", "8n", 0.283, 0.3191, 0], ["Cu", "4g", 0, 0.127, 0], ["Cu", "4i", 0, 0, 0.3867], ["Zn", "2b", 0, 0.5, 0.5], ["Zn", "2d", 0.5, 0, 0.5]], "relaxed_in": "r²SCAN", "before_relaxation": {"source": "a calculated one from the Alexandria database", "space_group": "Immm", "cell": {"a": 9.808, "b": 10.042, "c": 10.823}, "sites": [["Ca", "8l", 0, 0.305, 0.2366], ["Ca", "8m", 0.198, 0, 0.1735], ["Ca", "8n", 0.2818, 0.3182, 0], ["Cu", "4g", 0, 0.1325, 0], ["Cu", "4i", 0, 0, 0.385], ["Zn", "2b", 0, 0.5, 0.5], ["Zn", "2d", 0.5, 0, 0.5]]}}, "notes_on_the_results": {"notes": ["The relaxed crystal is itself among the listed phases, one from Alexandria.", "DFT often gives a metal weak moments that the real one lacks, so this one's may not be real."]}, "run_times": {"relaxation_and_ground_state": ["The learned potential PET-MAD, first guess at the structure, which DFT may not use (18 atoms): 12 s on 4 vCPUs (AMD EPYC).", "r²SCAN single point, 2 runs (18 atoms): 20 s (72 k-points, light settings) and 1.8 min (3×3×3 k-mesh, spin-polarised) on 4 vCPUs (Intel Xeon).", "r²SCAN single point, 4 runs (spin-polarised, light settings): from 17 s (18 atoms, 72 k-points) to 73 s (36 atoms, 32 k-points) on 16 vCPUs (AMD EPYC), summing to 2.8 min.", "r²SCAN relaxation, 3 runs (18 atoms): from 58 s (192 k-points, spin-polarised, 3 steps) to 63 s (192 k-points, 4 steps) on 16 vCPUs, summing to 3.0 min.", "r²SCAN single point with band energies (18 atoms, 192 k-points, bands at 90 k-points, spin-polarised): 2.1 min on 16 vCPUs (Intel Xeon).", "Together these used 2.3 vCPU-hours."]}}